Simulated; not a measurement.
{"formula": "CaMg2Zn9", "space_group": "R-3m", "property": "electron–phonon coupling and superconductivity", "method": {"name": "Harmonic phonons and their coupling to the electrons by linear response in r²SCAN, without spin–orbit coupling, and then the isotropic Eliashberg equations, with an assumed μ* of 0.13, the conventional value (arXiv:cond-mat/9604124), which we take at the phonons' root mean square energy", "program": "dft", "known_error": "In our tests on 39 superconductors it gave 0.3 to 5.5 times the measured transition temperature, and typically 1.3 times, on 20 its λ was typically 1.5 times the value inferred from experiment, and a few metals that hardly superconduct, or don't, got transitions of up to 12 K."}, "notes": ["The mesh of phonons stands for a supercell 15 Å wide. The electrons' smearing of 0.4 eV, with which the phonons were calculated, can hide a weak charge-density wave. For the sums over the Fermi surface, the phonons and their coupling were interpolated onto a much denser mesh.", "A transition temperature of zero means that none was found down to 0.1 K.", "Our own script gets the gap at 0 K, which is Δ and not 2Δ, from the isotropic transition by Mitrović's fit, the coherence length from that gap, and the penetration depth from λ and the plasma energy, as means over directions for a crystal without defects."], "caution": "Some of these results are doubtful; see the notes after them.", "values": {"electron_phonon_coupling_lambda": 0.36, "lambda_by_the_element_that_moves": {"Ca": 0.03, "Mg": 0.05, "Zn": 0.28}, "three_lowest_branches_share_of_lambda_percent": 16, "most_strongly_coupled_share_of_the_zone_that_gives_half_of_lambda_percent": 47, "superconducting_temperature_K": 0.11, "superconducting_temperature_at_other_mu_star_K": {"0.10": 0.33, "0.16": 0}, "superconducting_temperature_anisotropic_K": 0.11, "superconducting_temperature_by_mcmillans_formula_K": 0.13, "superconducting_temperature_by_allen_and_dynes_formula_K": 0.13, "superconducting_gap_meV": 0.016, "london_penetration_depth_nm": 44, "coherence_length_nm": 7400, "sommerfeld_coefficient_with_phonon_enhancement_mJ_per_K2_per_mol_of_formula_units": 10, "states_of_both_spins_at_fermi_level_per_eV_per_atom": 0.27, "plasma_energy_eV": 5.2, "root_mean_square_fermi_speed_1e6_m_per_s": 0.79, "coupling_weighted_logarithmic_mean_phonon_energy_meV": 15, "coupling_weighted_root_mean_square_phonon_energy_meV": 18, "lambda_times_mean_square_phonon_energy_meV2": 110, "phonon_energy_below_which_half_of_lambda_lies_meV": 15, "highest_phonon_energy_meV": 33}, "structure": {"cell": {"a": 5.225, "c": 25.062}, "sites": [["Ca", "3a", 0, 0, 0], ["Mg", "6c", 0, 0, 0.1422], ["Zn", "3b", 0, 0, 0.5], ["Zn", "6c", 0, 0, 0.3335], ["Zn", "18h", 0.1646, 0.8354, 0.2485]], "relaxed_in": "r²SCAN", "starting_structure": "a calculated one from the Alexandria database"}, "ground_state": {"method": "r²SCAN", "program": "dft", "energy_above_hull_meV_per_atom": 0, "magnetic_order": "none"}, "notes_on_the_results": {"notes": ["The anisotropic transition temperature is from equations that let the gap vary over the Fermi surface, and follow the density of states away from the Fermi level. At a quarter of that temperature, the middle 90% of the states at the Fermi level have gaps of 0.014 to 0.018 meV, a spread of 25% of their mean. With a transition under 1 K, that spread is unsure, and isn't among the values.", "With an eighth of the points on the mesh for the Fermi surface, λ comes out within 1%, and the transition within 0.1 K. The full mesh's density of states is within 3% of the converged one. The phonons' own mesh wasn't refined. At q = (0, 0, 1.5) and q = (0.5, 0, 0.5) in the reciprocal axes of the cell that is given, where a distortion would double the primitive cell, the phonons are merely interpolated, so an instability there could be missed."]}, "run_times": {"this_property": ["r²SCAN single point, 2 runs (12 atoms): 8 s (49 k-points) and 25 s (500 k-points) on 4 vCPUs (Intel Xeon).", "r²SCAN relaxation (12 atoms, 196 k-points, 2 steps): 4 s on 16 vCPUs (AMD EPYC).", "r²SCAN DFPT electron–phonon coupling with its ground state, Boltzmann resistivity and Eliashberg equations (12 atoms, 128 k-points, 16-point q-mesh, 3,456-point fine k- and q-mesh): 28 min on 60 vCPUs (Intel Xeon).", "Together these used 28 vCPU-hours."]}}